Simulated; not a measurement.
{"formula": "Mg2VN3", "space_group": "Cmc2_1", "property": "point defect", "of": {"defect": "N vacancy", "site": ["N", "8b", 0.1484, 0.1839, 0.5824]}, "method": {"name": "DD-RSH-CAM supercell at one k-point, with the atoms held where r²SCAN left them after a search in PBEsol, and corrected for its size", "program": "VASP 6.6.1, with our DFT code for the band gap and the permittivities, and pydefect 0.10.1 for the correction", "known_error": "Seven anion vacancies' levels were 0.2 eV from measured ones on average."}, "notes": ["Charges from +3 to −1 were calculated, in a supercell of 72 atoms whose images lie 9.8 Å apart. There, at one mean-value k-point, away from Γ, VASP relaxed eleven defect structures with PBEsol, and then, with r²SCAN, the best at each charge that the defect held. A relaxation stops, often at its first step in the second functional, once it is predicted to gain under 4 meV more in the first or 8 meV in the second, and that gain is counted. One that runs out of steps may have up to 50 meV left. The size correction (after Kumagai and Oba) uses a static permittivity of 10.4 to 14.4 by axis. Of two sites it is on the one that is lowest at a charge of +3, by 0.79 eV in PBEsol. Its other charges were started only there, and on another site its levels may differ.", "The remaining notes are on the crystal's structure and ground state.", "The gap in r²SCAN is typically 20 to 30% too narrow, by our tests."], "caution": "Some of these results are doubtful; see the notes after them.", "structure": {"cell": {"a": 9.849, "b": 5.788, "c": 5.05}, "sites": [["Mg", "8b", 0.1648, 0.1661, 0], ["V", "4a", 0, 0.3361, 0.4943], ["N", "4a", 0, 0.3641, 0.1296], ["N", "8b", 0.1484, 0.1839, 0.5824]], "relaxed_in": "r²SCAN", "starting_structure": "a calculated one from the Materials Project"}, "values": {"host_band_gap_eV": 3.75, "stable_charges": [2, 1, 0], "further_charges_may_be_stable": true, "transition_levels": [{"charges": "+2/+1", "above_valence_band_eV": 1.43, "below_conduction_band_eV": 2.32}, {"charges": "+1/0", "above_valence_band_eV": 1.96, "below_conduction_band_eV": 1.79}]}, "ground_state": {"method": "r²SCAN", "program": "our DFT code", "energy_above_hull_meV_per_atom": 0, "magnetic_order": "none"}, "notes_on_the_results": {"notes": ["VASP then ran DD-RSH-CAM on five of the defect's structures and on the perfect cell, with the atoms held. Those are the states that were stable in r²SCAN or might become so, and the hybrid hasn't tested any other charge. The valence-band top is the perfect cell's highest level, moved by r²SCAN's step from its k-point to the true top, and the gap of 3.7 eV is DD-RSH-CAM's by our DFT code. DD-RSH-CAM's share of exact exchange falls from 100% at short range to 18% at long range, which is the inverse of the crystal's electronic permittivity, and is half way between at 0.4 Å. Where a band edge is made of d levels whose shell isn't full, DD-RSH-CAM's gap can be far too wide: by 1 to 3 eV in the monoxides from MnO to NiO (Liu et al., 2020, J. Phys.: Condens. Matter 32, 015502). In our tests it is 0.7 eV too wide in TiO₂, whose shell is empty, and in LiCoO₂, whose cobalt has no moment, it is 6.5 eV where HSE06 gives 4.2.", "As the Fermi level rises through the gap, the defect's charge seems to go from +2 to +1, then 0. (+2/+1) lies 1.43 eV above the valence-band top and 2.32 eV below the conduction-band bottom. (+1/0) lies 1.96 eV above the valence-band top and 1.79 eV below the conduction-band bottom. No negative state was found to be stable in the gap.", "Counting from the valence-band top, the study from r²SCAN's energies, in HSE06's gap of 3.1 eV, has (+2/+1) at 0.99 eV; (+1/0) at 2.32 eV. That puts (+2/+1) 2.07 eV and (+1/0) 0.74 eV below HSE06's conduction-band bottom.", "At a charge of +2, with one unpaired electron and 71% of the atoms' spin on one V, its nearest V (at first 1.76 Å away) moves about 0.1 Å outwards, and its 3 nearest Mg (at first 2.07 to 2.12 Å away) move by 0.2 to 0.5 Å outwards. At a charge of +1, its nearest V (at first 1.76 Å away) moves about 0.1 Å outwards, and its 3 nearest Mg (at first 2.07 to 2.12 Å away) move about 0.1 Å outwards. At a charge of 0, with one unpaired electron and 82% of the atoms' spin on one V, its nearest V (at first 1.76 Å away) moves about 0.05 Å outwards, and its 3 nearest Mg (at first 2.07 to 2.12 Å away) move about 0.05 Å outwards.", "At a charge of +2, DD-RSH-CAM leaves a force of 1.3 eV/Å, net of any in the perfect cell, on an atom, so that state might gain up to some tenths of an eV by relaxing.", "The study in r²SCAN has these doubts, which the hybrid hasn't tested. A separate search, for the crystal's doping limits, found this defect lower, with a formation energy at the valence-band top of 4.61 eV at a charge of −1, though perhaps on another site. So a stable charge or a level may be missing or wrong here."]}, "run_times": {"this_property": ["Our DFT code, r²SCAN DFPT permittivity and Born charges with their ground state (12 atoms, 96 k-points, further k-points of its own for the field's response): 7 s on 16 vCPUs (AMD EPYC).", "Our DFT code, RPA@r²SCAN dielectric matrix at one q-point with its ground state (12 atoms, 4 k-points, 1,292 empty bands, 150 eV screening cutoff): 36 s on 16 vCPUs (Intel Xeon).", "Our DFT code, DD-RSH-CAM single point (12 atoms, 64 k-points): 23 s on 16 vCPUs (AMD EPYC).", "Our DFT code, DD-RSH-CAM's screened stand-in single point with band energies (12 atoms, 64 k-points, bands at 4 k-points): 48 s on 16 vCPUs (Intel Xeon).", "Our DFT code, r²SCAN single point (12 atoms, 72 k-points): 5 s on 4 vCPUs (Intel Xeon 6975P-C).", "Our DFT code, HSE06 single point with band energies (12 atoms, 64 k-points, bands at 4 k-points): 47 s on 16 vCPUs (Intel Xeon).", "Our DFT code, r²SCAN single point with band energies (12 atoms, 126 k-points, bands at 4 k-points): 15 s on 4 vCPUs (Intel Xeon).", "Our DFT code, r²SCAN DFPT Γ-point phonons, permittivity and Born charges with their ground state (12 atoms, 96 k-points, further k-points of its own for the field's response): 87 s on 4 vCPUs (Intel Xeon Platinum 8175M).", "pydefect, finite-size charge corrections, 17 runs: 2 to 4 s each on 4 vCPUs, summing to 41 s.", "Its runs, timed or not, include those on the perfect crystal, and the semilocal search for the defect's structures."]}}